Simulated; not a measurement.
{"formula": "Hf3N4", "space_group": "I-43d", "property": "surface energy and band edges", "of": {"face": "(1 0 0)", "terminations": ["Hf, with 2 N at 0.40 Å beneath it as cut", "2 N, with 2 Hf at 0.43 Å beneath it as cut"]}, "method": {"name": "r²SCAN on a slab", "program": "dft"}, "notes": ["The cut breaks 35.6 Hf–N (2.19 to 2.46 Å) bonds per nm², for the two new faces together.", "The slab's two sides differ, so its energy and stress are their means, and any pair of numbers is in the order of the terminations.", "The slab is bare and stoichiometric. A learned potential (PET-OMat) chose its cut.", "The values leave out spin–orbit coupling.", "The remaining notes are on the crystal's structure and ground state.", "The measured crystal that matches it was made under high pressure, and may be only metastable at normal pressure.", "A real form can lie above another if it is made at high pressure or temperature. DFT can also misrank two forms, as r²SCAN puts rutile above anatase, and hcp Co above bcc.", "The gap in r²SCAN is typically 20 to 30% too narrow, by our tests.", "With spin–orbit coupling a gap in r²SCAN is usually too narrow, so it needn't be nearer the real one than the gap without."], "caution": "Some of these results are doubtful; see the notes after them.", "structure": {"cell": {"a": 6.708}, "sites": [["Hf", "12a", 0.375, 0, 0.25], ["N", "16c", 0.0649, 0.0649, 0.0649]], "relaxed_in": "r²SCAN", "starting_structure": "a measured one from the Crystallography Open Database", "slab": {"atoms": 84, "thickness_A": 20.1, "surface_cell": {"a": 6.71, "b": 6.71, "gamma": 90.0}}}, "values": {"mean_surface_energy_J_per_m2": null, "ionisation_energy_eV": null, "electron_affinity_eV": null}, "ground_state": {"method": "r²SCAN", "program": "dft", "energy_above_hull_meV_per_atom": 87, "magnetic_order": "none"}, "notes_on_the_results": {"notes": ["As cut, the slab has an electric field inside, from a polar cut or from charge that passes between its sides, and it wasn't relaxed. Another termination of this face needn't have one. Such a field tilts a slab's levels, and makes its energy depend on its thickness. So its figures are unreliable, and none is given as a value.", "The remaining notes are on the crystal's structure and ground state.", "The crystal lies 87 meV per atom above another structure of this formula, one from OQMD in space group C2/m."], "on_the_method": {"known_error": "None applies, since it gives no value."}}, "run_times": {"this_property": ["The learned potential PET-OMat, first guess at the structure, which DFT may not use (14 atoms): 13 s on 4 vCPUs (Intel Xeon).", "The learned potential PET-OMat, screening and relaxations of candidate slabs, 4 runs (at most 128 atoms): from 1.9 min (1 face) to 3.6 min (8 faces) on 16 vCPUs (AMD EPYC), summing to 10 min.", "r²SCAN single point, 15 runs: from 26 s (56 atoms, 9 k-points, cell with vacuum) to 17 min (126 atoms, 40 k-points, cell with vacuum) on 16 vCPUs, summing to 56 min.", "r²SCAN single point, 6 runs: from 16 s (14 atoms, 72 k-points) to 3.6 min (14 atoms, 1,620 k-points) on 4 vCPUs (AMD EPYC), summing to 8.2 min.", "r²SCAN relaxation in a fixed cell, 4 runs (cell with vacuum): from 46 s (56 atoms, 9 k-points, 7 steps) to 6.3 min (140 atoms, 12 k-points, 6 steps) on 16 vCPUs (AMD EPYC), summing to 10 min.", "r²SCAN single point with band energies, 2 runs (cell with vacuum): 2.1 min (84 atoms, 9 k-points, bands at 16 k-points) and 8.0 min (140 atoms, 15 k-points, bands at 14 k-points) on 16 vCPUs (AMD EPYC).", "r²SCAN single point with band energies, 2 runs (14 atoms, bands at 1 k-point): 8 s (4×4×4 k-mesh) and 10 s (5×5×5 k-mesh) on 4 vCPUs (AMD EPYC).", "HSE06 single point with band energies (14 atoms, 5×5×5 k-mesh, bands at 1 k-point): 63 s on 16 vCPUs (AMD EPYC).", "HSE06 single point (84 atoms, 6 k-points, cell with vacuum): 62 min on 32 vCPUs (AMD EPYC).", "HSE06 single point (56 atoms, 4 k-points, cell with vacuum): 16 min on 16 vCPUs (AMD EPYC).", "Together these used 61 vCPU-hours.", "These runs were for 6 cuts of its faces together."]}}